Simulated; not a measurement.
{"formula": "Ta4RhSi", "space_group": "P4/mcc", "property": "orbital make-up of the electronic states", "method": {"name": "r²SCAN, with Löwdin's projections of the states", "program": "our DFT code", "known_error": "In our tests on 61 crystals, our DFT code and VASP agreed within 0.05 eV on a centre and 1 point on a share nine times in ten, but another choice of orbitals often changes a share by 10 to 60% of itself, and typically moves a centre by 0.1 eV, or by 0.3 for an early metal's d and 0.7 for a metal's p."}, "notes": ["Our DFT code projects the states on free atoms' orbitals, made orthogonal by Löwdin's method, and our own script averages over energy, so counts and shares are approximate.", "A shell's centre is the mean energy of the middle 80% of its filled states, over all its element's atoms, and its marks are the means around their 10% and 90% points. Its count includes its share of the bonds, so a formally empty shell has one too.", "Energies are from the Fermi level, and states are counted down to −12 eV, or −17 for Ta 5d and Si 3p. A shell may have gaps between its marks, so its centre is a mean and needn't be a level. Weight in a distant band can pull a mark far out, and the centre too.", "Densities of states are of both spins, and are converged to about 5%, except beside narrow peaks and in dips. Those at the Fermi level are averaged over about 0.1 eV, so beside a steep edge they take in its tail.", "The rest of the states lies in shells that aren't named, such as most elements' outer s, or in no orbital, as between the atoms. Most metals' empty p shells aren't projected on, so their neighbours' counts and shares take in part of that weight.", "These states are calculated without spin–orbit coupling, which would split Ta 5d."], "structure": {"cell": {"a": 6.252, "c": 5.096}, "sites": [["Ta", "8m", 0.1601, 0.3423, 0], ["Rh", "2a", 0, 0, 0.25], ["Si", "2c", 0.5, 0.5, 0.25]], "relaxed_in": "r²SCAN", "starting_structure": "a calculated one from the Alexandria database"}, "values": {"filled_shells": {"Ta 5d": {"electrons_per_atom": 4.0, "centre_eV": -2.34, "lower_mark_eV": -5.2, "upper_mark_eV": -0.4}, "Rh 4d": {"electrons_per_atom": 8.1, "centre_eV": -3.66, "lower_mark_eV": -5.3, "upper_mark_eV": -1.3}, "Si 3p": {"electrons_per_atom": 3.0, "centre_eV": -4.31, "lower_mark_eV": -7.9, "upper_mark_eV": -1.7}}, "states_at_the_fermi_level_per_eV_per_atom": 1.01, "mean_states_per_eV_per_atom_in_ranges_from_the_fermi_level": {"−1.5 to 0 eV": 0.88, "−0.3 to 0 eV": 0.8, "0 to 0.3 eV": 0.82, "0 to 1.5 eV": 0.59}, "shares_at_the_fermi_level_percent": {"Ta 5d": 80, "Rh 4d": 7, "Si 3p": 2, "the rest": 11}, "states_at_the_fermi_level_per_eV_per_atom_of_its_element": {"Ta 5d": 1.2, "Rh 4d": 0.45, "Si 3p": 0.11}}, "ground_state": {"method": "r²SCAN", "program": "our DFT code", "energy_above_hull_meV_per_atom": 98, "magnetic_order": "none"}, "notes_on_the_results": {"notes": ["Within 1.5 eV of the Fermi level the density of states, per eV and atom and averaged over about 0.1 eV, is highest (1.27) at −1.25 eV. It stays above half of that from −2.08 to +0.23 eV, which reaches beyond those 1.5 eV. Within 1.5 eV of the Fermi level it is lowest (0.25) at +1.10 eV."]}, "run_times": {"this_property": ["Our DFT code, r²SCAN single point with density of states (12 atoms, 252 k-points, 1,573-point k-mesh for the density of states): 27 s on 16 vCPUs (Intel Xeon)."]}}